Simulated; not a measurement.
{"material": "PtGa₂ on diamond(111)", "family": "contacts to diamond", "design": {"semiconductor": "diamond", "face": "(111)", "contact": "PtGa2", "termination": null}, "name": "PtGa₂ on diamond(111)", "semiconductor": "diamond", "semiconductor_face": "(111)", "contact": "PtGa2", "contact_structure": "fluorite type", "contact_space_group": "Fm-3m", "spin": "none, so any magnetic order is left out", "terminating_element": null, "segregated_element": null, "method": "Periodic cells of alternating semiconductor and contact, each with two interfaces and its own orientation of the contact, which takes the strain. The learned potential PET-MAD chose each cell's endings and arrangement. Our DFT code then relaxed all but the semiconductor's middle in r²SCAN (PAW, 480 eV). A barrier joins r²SCAN's Fermi level to the bulk's HSE06 band edges through the electrostatic potential in that middle, with spin–orbit coupling in the valence edge. It and the interface energy are means of the cell's two interfaces. The interface energy is against the bulk semiconductor and the strained contact, whose strain energy is the learned potential's, at the chemical potentials given, which are in the middle of any range that is left free, and against the pure element for any added atoms. That with no reservoir has each cell at the potentials that favour it least, of those that the two crystals allow. A relaxation has settled once its forces are under 0.12 eV/Å and the next step promises under 0.03 eV, or once they are under 0.35 eV/Å and two steps have gained under 0.03 eV.", "check_against_measurements": {"summary": "This method failed its comparison with measurements on such contacts. Against published hole barriers of 38 contacts on bare or terminated diamond, it was 0.62 eV off (root mean square), and 0.31 eV too high on average. The difference between two contacts or terminations was 0.66 eV off, which ties with the 0.67 eV of predicting none. Compounds and interface energies are unchecked. That comparison came before terminated faces were made to keep their order, and a rerun of most of those cases was no better. The calculated gap is 5.30 eV, against a measured 5.47 (as quoted by Baumann and Nemanich, Journal of Applied Physics 83, 2072, 1998). So these values are this method's, and aren't known to be a real contact's.", "properties": {}}, "notes": ["every interface is clean and at 0 K; the search lets the outer 3 to 4 Å of each crystal mix, which for a reactive metal can take up most or all of the contact, as that may be only 11 Å thick", "the search is short and can miss the lowest arrangement, and the barriers have no image lowering or band bending", "the k-mesh is shifted to leave out the zone's centre, so states at a band's very edge aren't sampled; a negative barrier means that the Fermi level lies in the band, and its size is rough", "VASP supplied the band edges' small steps from the k-mesh to the true extrema, and the spin–orbit shift"], "electron_barrier_eV": 4.39, "hole_barrier_eV": 0.91, "hse06_band_gap_eV": 5.3, "interface_energy_J_per_m2": 3.33, "interface_energy_with_no_reservoir_J_per_m2": 3.54, "values_are": "means over the cells", "cells_without_a_result": 0, "barrier_standard_error_eV": 0.28, "barrier_standard_error_is": "from these cells' scatter", "chemical_potentials_against_the_elements_eV": {"C": 0.0, "Pt": -0.95, "Ga": -0.47}, "cells": [{"contact_face": "(111)", "contact_strains_percent": [3.9, 3.9], "area_angstrom2": 32.9, "formula": "C120Ga16Pt8", "electron_barrier_eV": 4.66, "hole_barrier_eV": 0.63, "interface_energy_J_per_m2": 3.25, "k_mesh": [6, 4, 1], "largest_force_eV_per_angstrom": 0.194, "relaxation_settled": true, "thickest_mixed_layer_angstrom": 0.0, "contact_atoms": 24, "contact_atoms_over_3.6_angstrom_from_the_semiconductors": 12, "structure_from_the_learned_potential": {"lattice_angstrom": [[0.0, 4.361, 0.0], [-7.553, 0.0, 0.0], [-3.334, -0.322, 32.476]], "species": ["Ga", "Ga", "Pt", "Pt", "Ga", "Ga", "Ga", "Ga", "C", "C", "C", "C", "C", "C", "C", "C", "C", "C", "C", "C", "C", "C", "C", "C", "C", "C", "C", "C", "C", "C", "C", "C", "C", "C", "C", "C", "C", "C", "C", "C", "C", "C", "C", "C", "C", "C", "C", "C", "C", "C", "C", "C", "C", "C", "C", "C", "C", "C", "C", "C", "C", "C", "C", "C", "C", "C", "C", "C", "C", "C", "C", "C", "C", "C", "C", "C", "C", "C", "C", "C", "C", "C", "C", "C", "C", "C", "C", "C", "C", "C", "C", "C", "C", "C", "C", "C", "C", "C", "C", "C", "C", "C", "C", "C", "C", "C", "C", "C", "C", "C", "C", "C", "C", "C", "C", "C", "C", "C", "C", "C", "C", "C", "C", "C", "C", "C", "C", "C", "Ga", "Ga", "Ga", "Ga", "Pt", "Pt", "Ga", "Ga", "Pt", "Pt", "Ga", "Ga", "Ga", "Ga", "Pt", "Pt"], "cartesian_positions_angstrom": [[-3.791, 0.073, -15.109], [-0.015, 2.254, -15.108], [-2.521, -0.008, -12.891], [-6.297, 2.172, -12.89], [-3.786, 2.173, -12.579], [-0.009, -0.008, -12.578], [-5.068, -0.008, -12.539], [-1.291, 2.172, -12.536], [-2.513, 4.354, -10.54], [-6.293, 2.171, -10.538], [-5.03, -0.011, -10.504], [-3.775, 2.173, -10.508], [-7.551, 4.351, -10.506], [-1.252, 2.169, -10.497], [-6.29, 0.712, -10.05], [-3.774, 0.719, -10.046], [-2.513, 2.896, -10.046], [-5.031, 2.898, -10.043], [-7.552, 2.901, -10.045], [-1.252, 0.715, -10.042], [-6.292, 0.723, -8.471], [-3.765, 0.712, -8.469], [-1.252, 0.718, -8.469], [-2.515, 2.9, -8.468], [-7.544, 2.902, -8.47], [-5.032, 2.892, -8.468], [-6.286, 3.624, -7.965], [-3.772, 3.623, -7.961], [-7.547, 1.451, -7.962], [-5.029, 1.441, -7.964], [-2.51, 1.441, -7.963], [-1.256, 3.625, -7.965], [-6.291, 3.628, -6.421], [-3.769, 3.629, -6.421], [-5.03, 1.446, -6.419], [-2.512, 1.446, -6.419], [0.002, 1.445, -6.421], [-1.255, 3.627, -6.422], [-5.03, 4.352, -5.906], [-6.293, 2.172, -5.906], [-3.771, 2.176, -5.908], [-1.254, 2.174, -5.907], [-2.512, 4.354, -5.904], [-7.551, 4.352, -5.906], [-3.777, 2.179, -4.367], [-5.034, -0.0, -4.366], [-6.289, 2.174, -4.366], [-1.256, 2.174, -4.368], [0.006, -0.009, -4.365], [-2.515, 4.357, -4.366], [-3.773, 0.725, -3.85], [-5.035, 2.907, -3.849], [-1.254, 0.719, -3.853], [-2.515, 2.902, -3.852], [-6.293, 0.722, -3.849], [-7.549, 2.898, -3.851], [-3.777, 0.727, -2.313], [-5.036, 2.907, -2.313], [-1.259, 0.727, -2.313], [-2.518, 2.907, -2.313], [-6.294, 0.727, -2.313], [-7.553, 2.907, -2.313], [-2.518, 1.454, -1.799], [-3.777, 3.634, -1.799], [0.0, 1.454, -1.799], [-1.259, 3.634, -1.799], [-5.036, 1.454, -1.799], [-6.294, 3.634, -1.799], [-2.518, 1.454, -0.257], [-3.777, 3.634, -0.257], [0.0, 1.454, -0.257], [-1.259, 3.634, -0.257], [-5.036, 1.454, -0.257], [-6.294, 3.634, -0.257], [-1.259, 2.18, 0.257], [-2.518, 4.361, 0.257], [-6.294, 2.18, 0.257], [0.0, 4.361, 0.257], [-3.777, 2.18, 0.257], [-5.036, 4.361, 0.257], [-1.259, 2.18, 1.799], [-2.518, 4.361, 1.799], [-6.294, 2.18, 1.799], [0.0, 4.361, 1.799], [-3.777, 2.18, 1.799], [-5.036, 4.361, 1.799], [0.0, 2.907, 2.313], [-1.259, 0.727, 2.313], [-5.036, 2.907, 2.313], [-6.294, 0.727, 2.313], [-2.518, 2.907, 2.313], [-3.777, 0.727, 2.313], [0.0, 2.906, 3.851], [-1.26, 0.728, 3.851], [-5.033, 2.905, 3.85], [-6.29, 0.725, 3.853], [-2.517, 2.91, 3.85], [-3.773, 0.73, 3.85], [-1.258, 3.636, 4.363], [-5.032, 1.452, 4.361], [-2.516, 1.457, 4.36], [-3.776, 3.638, 4.365], [-6.292, 3.631, 4.365], [-7.553, 1.451, 4.361], [-1.257, 3.639, 5.908], [-3.777, 3.635, 5.91], [-5.036, 1.452, 5.903], [-2.515, 1.458, 5.903], [-6.292, 3.629, 5.91], [0.001, 1.45, 5.907], [-1.258, 2.184, 6.412], [-3.774, 2.183, 6.411], [-2.518, 4.362, 6.411], [-6.293, 2.172, 6.411], [-5.041, 4.363, 6.412], [0.008, 4.363, 6.413], [-2.516, 4.366, 7.985], [-3.776, 2.182, 7.989], [-6.292, 2.178, 7.982], [-1.256, 2.184, 7.987], [-5.032, 4.359, 7.987], [-0.0, 4.358, 7.985], [0.006, 2.909, 8.441], [-3.774, 0.728, 8.446], [-1.257, 0.727, 8.445], [-5.039, 2.905, 8.45], [-2.515, 2.912, 8.486], [-6.296, 0.721, 8.48], [-0.019, 2.884, 10.481], [-3.795, 0.704, 10.483], [-1.269, 0.722, 10.521], [-5.045, 2.903, 10.524], [-2.525, 2.91, 10.844], [-6.301, 0.729, 10.841], [-7.094, 4.08, 13.053], [-3.317, 1.899, 13.054], [-2.065, 4.05, 13.568], [-5.842, 1.87, 13.567], [-4.579, 4.059, 14.345], [-0.802, 1.879, 14.345], [-2.107, 4.113, 16.078], [-5.883, 1.932, 16.078], [-0.859, 1.93, 16.856], [-4.635, 4.11, 16.856]]}, "structure_relaxed_in_r2scan": {"lattice_angstrom": [[0.0, 4.361, 0.0], [-7.553, 0.0, 0.0], [-3.358, -0.395, 32.761]], "species": ["Ga", "Ga", "Pt", "Pt", "Ga", "Ga", "Ga", "Ga", "C", "C", "C", "C", "C", "C", "C", "C", "C", "C", "C", "C", "C", "C", "C", "C", "C", "C", "C", "C", "C", "C", "C", "C", "C", "C", "C", "C", "C", "C", "C", "C", "C", "C", "C", "C", "C", "C", "C", "C", "C", "C", "C", "C", "C", "C", "C", "C", "C", "C", "C", "C", "C", "C", "C", "C", "C", "C", "C", "C", "C", "C", "C", "C", "C", "C", "C", "C", "C", "C", "C", "C", "C", "C", "C", "C", "C", "C", "C", "C", "C", "C", "C", "C", "C", "C", "C", "C", "C", "C", "C", "C", "C", "C", "C", "C", "C", "C", "C", "C", "C", "C", "C", "C", "C", "C", "C", "C", "C", "C", "C", "C", "C", "C", "C", "C", "C", "C", "C", "C", "Ga", "Ga", "Ga", "Ga", "Pt", "Pt", "Ga", "Ga", "Pt", "Pt", "Ga", "Ga", "Ga", "Ga", "Pt", "Pt"], "cartesian_positions_angstrom": [[-3.954, 0.154, -15.145], [-0.177, 2.334, -15.145], [-2.54, 0.012, -13.055], [-6.316, 2.192, -13.056], [-3.813, 2.194, -12.539], [-0.036, 0.014, -12.539], [-5.078, 0.009, -12.533], [-1.302, 2.19, -12.535], [-2.52, 4.359, -10.497], [-6.297, 2.176, -10.499], [-5.04, -0.002, -10.517], [-3.78, 2.182, -10.517], [-7.559, 4.362, -10.515], [-1.264, 2.18, -10.519], [-6.299, 0.726, -10.054], [-3.779, 0.727, -10.057], [-2.522, 2.907, -10.053], [-5.039, 2.904, -10.054], [-7.554, 2.906, -10.058], [-1.263, 0.727, -10.05], [-6.3, 0.734, -8.477], [-3.772, 0.727, -8.476], [-1.264, 0.725, -8.475], [-2.524, 2.913, -8.476], [-7.55, 2.908, -8.476], [-5.041, 2.903, -8.478], [-6.294, 3.635, -7.972], [-3.78, 3.637, -7.972], [-7.556, 1.458, -7.97], [-5.04, 1.452, -7.972], [-2.517, 1.455, -7.971], [-1.265, 3.634, -7.975], [-6.296, 3.637, -6.423], [-3.78, 3.636, -6.425], [-5.036, 1.458, -6.424], [-2.52, 1.457, -6.424], [-0.002, 1.455, -6.423], [-1.262, 3.635, -6.427], [-5.037, 4.365, -5.911], [-6.297, 2.183, -5.911], [-3.777, 2.184, -5.91], [-1.26, 2.183, -5.914], [-2.52, 4.363, -5.915], [-7.558, 4.362, -5.912], [-3.776, 2.182, -4.366], [-5.038, -0.001, -4.366], [-6.295, 2.183, -4.367], [-1.258, 2.183, -4.37], [-0.001, 0.0, -4.368], [-2.52, 4.362, -4.37], [-3.778, 0.728, -3.855], [-5.036, 2.907, -3.853], [-1.261, 0.729, -3.855], [-2.516, 2.909, -3.855], [-6.296, 0.729, -3.854], [-7.554, 2.908, -3.854], [-3.777, 0.727, -2.313], [-5.036, 2.907, -2.313], [-1.259, 0.727, -2.313], [-2.518, 2.907, -2.313], [-6.294, 0.727, -2.313], [-7.553, 2.907, -2.313], [-2.518, 1.454, -1.799], [-3.777, 3.634, -1.799], [0.0, 1.454, -1.799], [-1.259, 3.634, -1.799], [-5.036, 1.454, -1.799], [-6.294, 3.634, -1.799], [-2.518, 1.454, -0.257], [-3.777, 3.634, -0.257], [0.0, 1.454, -0.257], [-1.259, 3.634, -0.257], [-5.036, 1.454, -0.257], [-6.294, 3.634, -0.257], [-1.259, 2.18, 0.257], [-2.518, 4.361, 0.257], [-6.294, 2.18, 0.257], [0.0, 4.361, 0.257], [-3.777, 2.18, 0.257], [-5.036, 4.361, 0.257], [-1.259, 2.18, 1.799], [-2.518, 4.361, 1.799], [-6.294, 2.18, 1.799], [0.0, 4.361, 1.799], [-3.777, 2.18, 1.799], [-5.036, 4.361, 1.799], [0.0, 2.907, 2.313], [-1.259, 0.727, 2.313], [-5.036, 2.907, 2.313], [-6.294, 0.727, 2.313], [-2.518, 2.907, 2.313], [-3.777, 0.727, 2.313], [-0.001, 2.906, 3.856], [-1.26, 0.726, 3.856], [-5.036, 2.906, 3.856], [-6.296, 0.726, 3.857], [-2.518, 2.907, 3.857], [-3.779, 0.726, 3.856], [-1.258, 3.634, 4.37], [-5.036, 1.453, 4.37], [-2.519, 1.452, 4.369], [-3.778, 3.634, 4.369], [-6.295, 3.632, 4.368], [-7.556, 1.453, 4.369], [-1.261, 3.632, 5.918], [-3.775, 3.632, 5.918], [-5.038, 1.45, 5.918], [-2.519, 1.453, 5.916], [-6.296, 3.633, 5.915], [0.001, 1.451, 5.917], [-1.264, 2.18, 6.422], [-3.774, 2.181, 6.423], [-2.517, 4.356, 6.422], [-6.294, 2.174, 6.422], [-5.042, 4.36, 6.421], [0.004, 4.362, 6.422], [-2.518, 4.358, 7.998], [-3.776, 2.179, 8.003], [-6.295, 2.178, 7.998], [-1.26, 2.179, 8.003], [-5.038, 4.359, 8.002], [0.0, 4.359, 8.001], [0.0, 2.905, 8.465], [-3.777, 0.724, 8.465], [-1.259, 0.724, 8.463], [-5.036, 2.905, 8.464], [-2.516, 2.906, 8.45], [-6.294, 0.726, 8.448], [-0.038, 2.888, 10.476], [-3.815, 0.708, 10.476], [-1.29, 0.716, 10.49], [-5.067, 2.896, 10.49], [-2.545, 2.912, 10.99], [-6.322, 0.731, 10.99], [-7.307, 4.071, 13.095], [-3.531, 1.89, 13.095], [-2.245, 4.09, 13.685], [-6.022, 1.91, 13.685], [-4.769, 4.077, 14.453], [-0.993, 1.897, 14.453], [-2.282, 4.102, 16.196], [-6.058, 1.922, 16.196], [-1.004, 1.927, 16.97], [-4.781, 4.108, 16.97]]}}, {"contact_face": "(100)", "contact_strains_percent": [3.9, -0.0], "area_angstrom2": 54.9, "formula": "C200Ga30Pt12", "electron_barrier_eV": 4.11, "hole_barrier_eV": 1.19, "interface_energy_J_per_m2": 3.42, "k_mesh": [6, 2, 1], "largest_force_eV_per_angstrom": 0.329, "relaxation_settled": true, "thickest_mixed_layer_angstrom": 0.0, "contact_atoms": 42, "contact_atoms_over_3.6_angstrom_from_the_semiconductors": 24, "structure_from_the_learned_potential": {"lattice_angstrom": [[0.0, 4.361, 0.0], [-12.589, 0.0, 0.0], [-3.783, 0.686, 34.444]], "species": ["Ga", "Ga", "Ga", "Ga", "Ga", "Ga", "Pt", "Pt", "Pt", "Ga", "Ga", "Ga", "Ga", "Ga", "Ga", "C", "C", "C", "C", "C", "C", "C", "C", "C", "C", "C", "C", "C", "C", "C", "C", "C", "C", "C", "C", "C", "C", "C", "C", "C", "C", "C", "C", "C", "C", "C", "C", "C", "C", "C", "C", "C", "C", "C", "C", "C", "C", "C", "C", "C", "C", "C", "C", "C", "C", "C", "C", "C", "C", "C", "C", "C", "C", "C", "C", "C", "C", "C", "C", "C", "C", "C", "C", "C", "C", "C", "C", "C", "C", "C", "C", "C", "C", "C", "C", "C", "C", "C", "C", "C", "C", "C", "C", "C", "C", "C", "C", "C", "C", "C", "C", "C", "C", "C", "C", "C", "C", "C", "C", "C", "C", "C", "C", "C", "C", "C", "C", "C", "C", "C", "C", "C", "C", "C", "C", "C", "C", "C", "C", "C", "C", "C", "C", "C", "C", "C", "C", "C", "C", "C", "C", "C", "C", "C", "C", "C", "C", "C", "C", "C", "C", "C", "C", "C", "C", "C", "C", "C", "C", "C", "C", "C", "C", "C", "C", "C", "C", "C", "C", "C", "C", "C", "C", "C", "C", "C", "C", "C", "C", "C", "C", "C", "C", "C", "C", "C", "C", "C", "C", "C", "C", "C", "C", "C", "C", "C", "C", "C", "C", "C", "C", "C", "C", "C", "C", "Ga", "Ga", "Ga", "Ga", "Ga", "Ga", "Pt", "Pt", "Pt", "Ga", "Ga", "Ga", "Ga", "Ga", "Ga", "Pt", "Pt", "Pt", "Ga", "Ga", "Ga", "Ga", "Ga", "Ga", "Pt", "Pt", "Pt"], "cartesian_positions_angstrom": [[-3.785, 0.018, -15.586], [-8.043, 0.014, -15.322], [-12.12, 0.014, -15.317], [-1.776, 2.212, -15.37], [-5.784, 2.215, -15.379], [-10.078, 2.2, -15.152], [-5.769, 0.035, -13.968], [-1.814, 0.031, -13.963], [-10.08, 0.027, -13.64], [-1.856, 2.223, -12.568], [-5.753, 2.225, -12.587], [-7.835, 0.054, -12.559], [-12.335, 0.045, -12.568], [-10.076, 2.218, -12.318], [-3.788, 0.175, -12.294], [-1.276, 2.19, -10.564], [-12.581, 0.015, -10.56], [-6.273, 2.186, -10.565], [-7.568, 0.005, -10.551], [-11.305, 2.182, -10.543], [-8.833, 2.179, -10.534], [-2.548, -0.005, -10.484], [-3.771, 2.167, -10.471], [-4.993, -0.0, -10.488], [-10.067, 4.356, -10.409], [-12.585, 2.91, -10.103], [-1.272, 0.729, -10.097], [-7.554, 2.902, -10.094], [-6.281, 0.722, -10.096], [-11.32, 0.732, -10.064], [-8.82, 0.732, -10.054], [-2.523, 2.907, -10.05], [-5.025, 2.908, -10.051], [-10.069, 2.913, -10.017], [-3.771, 0.728, -9.979], [-12.586, 2.911, -8.498], [-7.548, 2.906, -8.49], [-1.255, 0.731, -8.491], [-6.29, 0.732, -8.485], [-11.328, 0.731, -8.467], [-2.52, 2.91, -8.468], [-8.81, 0.726, -8.46], [-5.034, 2.903, -8.464], [-10.071, 2.912, -8.447], [-3.776, 0.731, -8.432], [-1.257, 3.638, -7.98], [-12.591, 1.461, -7.981], [-7.548, 1.454, -7.974], [-6.294, 3.637, -7.976], [-8.805, 3.632, -7.961], [-11.332, 3.636, -7.966], [-10.068, 1.452, -7.958], [-5.036, 1.453, -7.956], [-2.512, 1.453, -7.96], [-3.778, 3.627, -7.954], [0.001, 1.459, -6.426], [-1.258, 3.638, -6.426], [-11.329, 3.639, -6.423], [-7.555, 1.452, -6.419], [-8.807, 3.631, -6.416], [-6.302, 3.637, -6.424], [-10.069, 1.449, -6.416], [-3.778, 3.635, -6.416], [-2.513, 1.456, -6.418], [-5.043, 1.457, -6.416], [-10.067, 4.362, -5.905], [-7.554, 4.361, -5.905], [-8.814, 2.179, -5.906], [-2.518, 4.364, -5.908], [-11.327, 2.182, -5.908], [-1.259, 2.184, -5.91], [-0.001, 4.364, -5.906], [-6.298, 2.185, -5.906], [-5.041, 4.36, -5.906], [-3.777, 2.183, -5.903], [-10.069, 4.36, -4.366], [-7.554, 4.361, -4.367], [-8.811, 2.18, -4.367], [-2.518, 0.0, -4.369], [-1.257, 2.183, -4.37], [-11.329, 2.18, -4.367], [-3.779, 2.18, -4.365], [-5.038, 0.0, -4.369], [0.002, 4.366, -4.368], [-6.298, 2.18, -4.368], [-3.78, 0.727, -3.853], [-5.04, 2.91, -3.857], [-1.256, 0.726, -3.855], [-2.519, 2.908, -3.85], [-11.33, 0.727, -3.855], [0.002, 2.913, -3.852], [-8.809, 0.726, -3.852], [-10.07, 2.906, -3.848], [-6.295, 0.727, -3.855], [-7.55, 2.908, -3.854], [-3.777, 0.727, -2.313], [-5.036, 2.907, -2.313], [-1.259, 0.727, -2.313], [-2.518, 2.907, -2.313], [-11.33, 0.727, -2.313], [0.0, 2.907, -2.313], [-8.812, 0.727, -2.313], [-10.071, 2.907, -2.313], [-6.294, 0.727, -2.313], [-7.553, 2.907, -2.313], [-2.518, 1.454, -1.799], [-3.777, 3.634, -1.799], [0.0, 1.454, -1.799], [-1.259, 3.634, -1.799], [-10.071, 1.454, -1.799], [-11.33, 3.634, -1.799], [-7.553, 1.454, -1.799], [-8.812, 3.634, -1.799], [-5.036, 1.454, -1.799], [-6.294, 3.634, -1.799], [-2.518, 1.454, -0.257], [-3.777, 3.634, -0.257], [0.0, 1.454, -0.257], [-1.259, 3.634, -0.257], [-10.071, 1.454, -0.257], [-11.33, 3.634, -0.257], [-7.553, 1.454, -0.257], [-8.812, 3.634, -0.257], [-5.036, 1.454, -0.257], [-6.294, 3.634, -0.257], [-1.259, 2.18, 0.257], [-2.518, 4.361, 0.257], [-11.33, 2.18, 0.257], [0.0, 4.361, 0.257], [-8.812, 2.18, 0.257], [-10.071, 4.361, 0.257], [-6.294, 2.18, 0.257], [-7.553, 4.361, 0.257], [-3.777, 2.18, 0.257], [-5.036, 4.361, 0.257], [-1.259, 2.18, 1.799], [-2.518, 4.361, 1.799], [-11.33, 2.18, 1.799], [0.0, 4.361, 1.799], [-8.812, 2.18, 1.799], [-10.071, 4.361, 1.799], [-6.294, 2.18, 1.799], [-7.553, 4.361, 1.799], [-3.777, 2.18, 1.799], [-5.036, 4.361, 1.799], [0.0, 2.907, 2.313], [-1.259, 0.727, 2.313], [-10.071, 2.907, 2.313], [-11.33, 0.727, 2.313], [-7.553, 2.907, 2.313], [-8.812, 0.727, 2.313], [-5.036, 2.907, 2.313], [-6.294, 0.727, 2.313], [-2.518, 2.907, 2.313], [-3.777, 0.727, 2.313], [-0.006, 2.909, 3.851], [-1.26, 0.729, 3.85], [-10.074, 2.904, 3.852], [-11.332, 0.727, 3.854], [-7.554, 2.908, 3.85], [-8.814, 0.731, 3.855], [-5.034, 2.909, 3.856], [-6.296, 0.726, 3.855], [-2.522, 2.907, 3.854], [-3.781, 0.73, 3.854], [-7.553, 1.457, 4.361], [-1.264, 3.639, 4.36], [-6.293, 3.633, 4.365], [-3.779, 3.637, 4.37], [-8.817, 3.635, 4.364], [-10.074, 1.451, 4.37], [-12.586, 1.456, 4.36], [-2.524, 1.453, 4.363], [-5.039, 1.455, 4.372], [-11.33, 3.631, 4.371], [-1.264, 3.642, 5.896], [-7.556, 1.455, 5.902], [-6.288, 3.64, 5.911], [-8.822, 3.64, 5.909], [-2.524, 1.458, 5.9], [-12.589, 1.456, 5.897], [-3.781, 3.631, 5.922], [-10.074, 1.458, 5.922], [-11.332, 3.636, 5.923], [-5.034, 1.453, 5.927], [-1.262, 2.179, 6.369], [-7.556, -0.003, 6.394], [-2.522, 4.37, 6.405], [-8.81, 2.186, 6.415], [-0.004, 4.367, 6.404], [-6.298, 2.182, 6.409], [-3.777, 2.179, 6.432], [-11.335, 2.183, 6.426], [-10.078, 4.368, 6.434], [-5.031, 4.366, 6.44], [-1.263, 2.185, 7.908], [-7.559, -0.008, 7.958], [-2.511, 0.003, 7.988], [-8.812, 2.181, 8.009], [-0.015, 0.004, 7.984], [-6.306, 2.178, 8.003], [-3.768, 2.173, 8.038], [-10.073, 0.006, 8.037], [-5.044, -0.003, 8.037], [-11.347, 2.185, 8.03], [-7.557, 2.913, 8.347], [-1.261, 0.752, 8.403], [-2.485, 2.91, 8.417], [-0.041, 2.911, 8.415], [-8.79, 0.728, 8.481], [-6.323, 0.725, 8.474], [-10.069, 2.902, 8.502], [-5.049, 2.896, 8.498], [-3.765, 0.711, 8.504], [-11.356, 0.726, 8.502], [-1.267, 2.714, 10.23], [-7.553, 0.677, 10.268], [-3.245, 0.672, 10.531], [-9.806, 2.856, 10.516], [-5.318, 2.847, 10.511], [-11.907, 0.671, 10.519], [-7.558, 2.869, 11.601], [-3.241, 2.862, 11.915], [-11.884, 2.863, 11.912], [-7.56, 0.692, 13.106], [-3.27, 0.682, 13.327], [-11.849, 0.684, 13.322], [-5.517, 2.868, 13.271], [-9.607, 2.87, 13.267], [-1.265, 2.87, 13.539], [-9.666, 0.685, 14.655], [-5.458, 0.684, 14.656], [-1.267, 0.687, 14.952], [-9.749, 2.868, 16.097], [-5.375, 2.868, 16.099], [-1.271, 2.868, 16.317], [-11.671, 0.7, 16.297], [-7.56, 0.705, 16.078], [-3.45, 0.7, 16.3], [-7.563, 2.884, 17.444], [-3.374, 2.88, 17.746], [-11.76, 2.88, 17.743]]}, "structure_relaxed_in_r2scan": {"lattice_angstrom": [[0.0, 4.361, 0.0], [-12.589, 0.0, 0.0], [-3.77, 0.723, 34.258]], "species": ["Ga", "Ga", "Ga", "Ga", "Ga", "Ga", "Pt", "Pt", "Pt", "Ga", "Ga", "Ga", "Ga", "Ga", "Ga", "C", "C", "C", "C", "C", "C", "C", "C", "C", "C", "C", "C", "C", "C", "C", "C", "C", "C", "C", "C", "C", "C", "C", "C", "C", "C", "C", "C", "C", "C", "C", "C", "C", "C", "C", "C", "C", "C", "C", "C", "C", "C", "C", "C", "C", "C", "C", "C", "C", "C", "C", "C", "C", "C", "C", "C", "C", "C", "C", "C", "C", "C", "C", "C", "C", "C", "C", "C", "C", "C", "C", "C", "C", "C", "C", "C", "C", "C", "C", "C", "C", "C", "C", "C", "C", "C", "C", "C", "C", "C", "C", "C", "C", "C", "C", "C", "C", "C", "C", "C", "C", "C", "C", "C", "C", "C", "C", "C", "C", "C", "C", "C", "C", "C", "C", "C", "C", "C", "C", "C", "C", "C", "C", "C", "C", "C", "C", "C", "C", "C", "C", "C", "C", "C", "C", "C", "C", "C", "C", "C", "C", "C", "C", "C", "C", "C", "C", "C", "C", "C", "C", "C", "C", "C", "C", "C", "C", "C", "C", "C", "C", "C", "C", "C", "C", "C", "C", "C", "C", "C", "C", "C", "C", "C", "C", "C", "C", "C", "C", "C", "C", "C", "C", "C", "C", "C", "C", "C", "C", "C", "C", "C", "C", "C", "C", "C", "C", "C", "C", "C", "Ga", "Ga", "Ga", "Ga", "Ga", "Ga", "Pt", "Pt", "Pt", "Ga", "Ga", "Ga", "Ga", "Ga", "Ga", "Pt", "Pt", "Pt", "Ga", "Ga", "Ga", "Ga", "Ga", "Ga", "Pt", "Pt", "Pt"], "cartesian_positions_angstrom": [[-3.788, 0.003, -15.413], [-8.06, -0.007, -15.267], [-12.113, -0.009, -15.262], [-1.716, 2.169, -15.275], [-5.874, 2.172, -15.274], [-10.087, 2.17, -15.126], [-5.818, -0.014, -13.92], [-1.761, -0.018, -13.906], [-10.08, -0.014, -13.625], [-1.753, 2.173, -12.569], [-5.758, 2.179, -12.556], [-7.873, 0.011, -12.539], [-12.282, 0.013, -12.538], [-10.1, 2.167, -12.307], [-3.79, 0.12, -12.297], [-1.285, 2.187, -10.561], [-12.586, 0.007, -10.545], [-6.273, 2.195, -10.557], [-7.561, 0.018, -10.553], [-11.317, 2.182, -10.532], [-8.835, 2.191, -10.543], [-2.557, -0.004, -10.478], [-3.788, 2.171, -10.485], [-5.008, 0.004, -10.479], [-10.075, 4.363, -10.392], [-12.594, 2.904, -10.099], [-1.275, 0.727, -10.097], [-7.556, 2.913, -10.109], [-6.286, 0.736, -10.098], [-11.333, 0.734, -10.054], [-8.818, 0.742, -10.06], [-2.535, 2.905, -10.044], [-5.027, 2.916, -10.04], [-10.077, 2.918, -10.02], [-3.781, 0.744, -9.978], [-12.591, 2.909, -8.508], [-7.554, 2.916, -8.514], [-1.264, 0.722, -8.498], [-6.297, 0.729, -8.502], [-11.335, 0.73, -8.47], [-2.524, 2.908, -8.464], [-8.81, 0.733, -8.473], [-5.033, 2.912, -8.467], [-10.071, 2.912, -8.459], [-3.775, 0.742, -8.439], [-1.258, 3.632, -7.981], [-12.598, 1.46, -7.987], [-7.55, 1.468, -7.992], [-6.297, 3.638, -7.988], [-8.812, 3.638, -7.98], [-11.332, 3.635, -7.975], [-10.073, 1.454, -7.972], [-5.045, 1.457, -7.959], [-2.509, 1.457, -7.957], [-3.777, 3.643, -7.951], [-0.004, 1.456, -6.431], [-1.258, 3.636, -6.426], [-11.34, 3.634, -6.428], [-7.551, 1.464, -6.437], [-8.811, 3.64, -6.431], [-6.298, 3.639, -6.433], [-10.076, 1.459, -6.427], [-3.779, 3.634, -6.41], [-2.518, 1.455, -6.415], [-5.04, 1.458, -6.416], [-10.078, 4.361, -5.921], [-7.554, 4.371, -5.92], [-8.812, 2.184, -5.917], [-2.516, 4.36, -5.905], [-11.336, 2.184, -5.912], [-1.259, 2.182, -5.908], [-0.002, 4.365, -5.916], [-6.296, 2.188, -5.915], [-5.04, 4.365, -5.912], [-3.778, 2.181, -5.907], [-10.073, 4.363, -4.376], [-7.553, 4.367, -4.373], [-8.813, 2.186, -4.373], [-2.513, -0.0, -4.363], [-1.255, 2.18, -4.366], [-11.334, 2.18, -4.371], [-3.774, 2.182, -4.37], [-5.035, 0.003, -4.368], [-0.003, 4.359, -4.37], [-6.293, 2.185, -4.37], [-3.772, 0.731, -3.855], [-5.03, 2.907, -3.852], [-1.258, 0.73, -3.851], [-2.515, 2.905, -3.857], [-11.33, 0.729, -3.855], [-0.0, 2.905, -3.853], [-8.816, 0.732, -3.859], [-10.075, 2.908, -3.861], [-6.295, 0.729, -3.852], [-7.556, 2.911, -3.856], [-3.777, 0.727, -2.313], [-5.036, 2.907, -2.313], [-1.259, 0.727, -2.313], [-2.518, 2.907, -2.313], [-11.33, 0.727, -2.313], [0.0, 2.907, -2.313], [-8.812, 0.727, -2.313], [-10.071, 2.907, -2.313], [-6.294, 0.727, -2.313], [-7.553, 2.907, -2.313], [-2.518, 1.454, -1.799], [-3.777, 3.634, -1.799], [0.0, 1.454, -1.799], [-1.259, 3.634, -1.799], [-10.071, 1.454, -1.799], [-11.33, 3.634, -1.799], [-7.553, 1.454, -1.799], [-8.812, 3.634, -1.799], [-5.036, 1.454, -1.799], [-6.294, 3.634, -1.799], [-2.518, 1.454, -0.257], [-3.777, 3.634, -0.257], [0.0, 1.454, -0.257], [-1.259, 3.634, -0.257], [-10.071, 1.454, -0.257], [-11.33, 3.634, -0.257], [-7.553, 1.454, -0.257], [-8.812, 3.634, -0.257], [-5.036, 1.454, -0.257], [-6.294, 3.634, -0.257], [-1.259, 2.18, 0.257], [-2.518, 4.361, 0.257], [-11.33, 2.18, 0.257], [0.0, 4.361, 0.257], [-8.812, 2.18, 0.257], [-10.071, 4.361, 0.257], [-6.294, 2.18, 0.257], [-7.553, 4.361, 0.257], [-3.777, 2.18, 0.257], [-5.036, 4.361, 0.257], [-1.259, 2.18, 1.799], [-2.518, 4.361, 1.799], [-11.33, 2.18, 1.799], [0.0, 4.361, 1.799], [-8.812, 2.18, 1.799], [-10.071, 4.361, 1.799], [-6.294, 2.18, 1.799], [-7.553, 4.361, 1.799], [-3.777, 2.18, 1.799], [-5.036, 4.361, 1.799], [0.0, 2.907, 2.313], [-1.259, 0.727, 2.313], [-10.071, 2.907, 2.313], [-11.33, 0.727, 2.313], [-7.553, 2.907, 2.313], [-8.812, 0.727, 2.313], [-5.036, 2.907, 2.313], [-6.294, 0.727, 2.313], [-2.518, 2.907, 2.313], [-3.777, 0.727, 2.313], [-0.002, 2.91, 3.857], [-1.262, 0.729, 3.852], [-10.072, 2.908, 3.862], [-11.333, 0.724, 3.858], [-7.557, 2.911, 3.862], [-8.814, 0.728, 3.858], [-5.036, 2.91, 3.856], [-6.294, 0.729, 3.854], [-2.523, 2.909, 3.855], [-3.782, 0.728, 3.859], [-7.553, 1.453, 4.368], [-1.263, 3.637, 4.366], [-6.291, 3.638, 4.372], [-3.781, 3.635, 4.376], [-8.819, 3.638, 4.375], [-10.076, 1.452, 4.372], [-12.589, 1.454, 4.367], [-2.524, 1.454, 4.369], [-5.039, 1.458, 4.372], [-11.331, 3.632, 4.372], [-1.261, 3.638, 5.905], [-7.552, 1.454, 5.912], [-6.292, 3.636, 5.922], [-8.816, 3.636, 5.922], [-2.519, 1.451, 5.913], [-12.589, 1.454, 5.912], [-3.774, 3.637, 5.932], [-10.073, 1.452, 5.931], [-11.33, 3.635, 5.93], [-5.033, 1.456, 5.93], [-1.26, 2.181, 6.391], [-7.554, -0.001, 6.404], [-2.515, 4.362, 6.425], [-8.809, 2.18, 6.417], [-0.005, 4.362, 6.422], [-6.298, 2.182, 6.426], [-3.772, 2.183, 6.45], [-11.333, 2.18, 6.449], [-10.074, 4.364, 6.457], [-5.031, 4.364, 6.458], [-1.262, 2.175, 7.93], [-7.557, -0.005, 7.971], [-2.509, -0.0, 7.997], [-8.811, 2.176, 8.004], [-0.008, 0.003, 8.001], [-6.3, 2.176, 8.016], [-3.764, 2.187, 8.049], [-10.073, 0.006, 8.05], [-5.037, 0.009, 8.058], [-11.341, 2.182, 8.05], [-7.558, 2.911, 8.351], [-1.262, 0.743, 8.43], [-2.487, 2.914, 8.438], [-0.032, 2.913, 8.435], [-8.798, 0.728, 8.49], [-6.317, 0.726, 8.5], [-10.063, 2.903, 8.498], [-5.042, 2.902, 8.501], [-3.754, 0.727, 8.508], [-11.349, 0.724, 8.516], [-1.258, 2.78, 10.252], [-7.571, 0.745, 10.265], [-3.24, 0.736, 10.511], [-9.756, 2.905, 10.493], [-5.348, 2.905, 10.494], [-11.812, 0.739, 10.528], [-7.554, 2.925, 11.584], [-3.288, 2.93, 11.873], [-11.818, 2.931, 11.872], [-7.559, 0.74, 13.088], [-3.347, 0.744, 13.234], [-11.778, 0.746, 13.24], [-5.53, 2.91, 13.225], [-9.581, 2.911, 13.226], [-1.26, 2.899, 13.375], [-9.65, 0.73, 14.64], [-5.472, 0.729, 14.642], [-1.266, 0.722, 14.764], [-9.704, 2.906, 16.067], [-5.417, 2.905, 16.064], [-1.274, 2.902, 16.176], [-11.711, 0.714, 16.158], [-7.563, 0.718, 16.049], [-3.409, 0.714, 16.16], [-7.56, 2.899, 17.46], [-3.36, 2.892, 17.585], [-11.77, 2.893, 17.58]]}}], "notes_on_the_results": {"notes": ["the search could add or remove atoms at the chemical potentials given, as if from a reservoir, and the interface energy includes what that gained; had the two crystals been their only source, with pure elements left over, the same cells would give 3.54 J/m², or less if those elements reacted in turn"]}, "run_times": ["structure search with the learned potential PET-MAD, 2 runs (144 to 242 atoms): 1,125 to 1,702 s each on 16 vCPUs (AMD EPYC).", "r²SCAN relaxation in our DFT code, 2 runs (144 to 242 atoms): 377 to 443 s each on 16 vCPUs (Intel Xeon).", "r²SCAN single point in our DFT code (144 atoms): 378 s on 16 vCPUs (Intel Xeon).", "r²SCAN single point in our DFT code (242 atoms): 247 s on 16 vCPUs (Intel Xeon)."]}